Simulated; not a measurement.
{"formula": "Zr6CoSi2", "space_group": "P-62m", "property": "plasma frequency and Fermi velocity", "method": {"name": "r²SCAN", "program": "The DFT code and BoltzTraP2 26.3.1", "known_error": "In our tests on 28 metals, its plasma frequencies missed the measured ones by 13% in the median and were mostly too high, most of all in the magnets Fe and FeSn, at 1.7 and 2.6 times the measured."}, "notes": ["BoltzTraP2 interpolated the bands from 266 irreducible k-points. The sums over the Fermi surface are at 300 K, without spin–orbit coupling. The plasma frequency is Drude's, unscreened. All electrons are taken to have one mean free path λ, which isn't calculated. Correlations that make electrons heavier are left out.", "The remaining notes are on the crystal's structure and ground state.", "r²SCAN puts the magnetic metals Cr, Fe and Co too low in energy beside many of their compounds, so one that has been made can seem unstable, most of all where that element is among its competing phases."], "values": {"plasma_frequency_eV": 3.41, "rms_fermi_velocity_1e5_m_per_s": 2.65, "resistivity_times_mean_free_path_1e-16_ohm_m2": 11.8, "lowest_plasma_frequency_eV": 2.61, "highest_plasma_frequency_eV": 4.6, "resistivity_times_mean_free_path_along_best_axis_1e-16_ohm_m2": 6.69, "resistivity_times_mean_free_path_along_worst_axis_1e-16_ohm_m2": 19.1}, "structure": {"cell": {"a": 7.535, "c": 3.512}, "sites": [["Zr", "3f", 0.413, 0, 0], ["Zr", "3g", 0.7501, 0, 0.5], ["Co", "1a", 0, 0, 0], ["Si", "2d", "1/3", "2/3", 0.5]], "relaxed_in": "r²SCAN", "starting_structure": "a calculated one from the Alexandria database"}, "ground_state": {"method": "r²SCAN", "program": "dft", "energy_above_hull_meV_per_atom": 75, "magnetic_order": "none"}, "notes_on_the_results": {"notes": ["The plasma frequency is 2.61 eV in the ab plane and 4.60 along c, with a root mean square of 3.41. On their own k-mesh, these sums have 1.21 states per eV and atom at the Fermi level.", "The resistivity times λ is 19.1 × 10⁻¹⁶ Ω m² in the ab plane and 6.69 along c, with a harmonic mean of 11.8."]}, "run_times": {"this_property": ["r²SCAN single point with band energies, 2 runs (9 atoms, 297 k-points): 23 s (bands at 49 k-points) and 31 s (bands at 120 k-points) on 4 vCPUs (AMD EPYC).", "r²SCAN single point with band energies, 3 runs (9 atoms, 297 k-points): from 15 s to 19 s (both of those: bands at 320 k-points) on 16 vCPUs (AMD EPYC), summing to 49 s.", "BoltzTraP2, band interpolation and Boltzmann transport, 3 runs (9 atoms, 9 bands): from 4 s (266 irreducible k-points) to 6 s (120 irreducible k-points) on 4 vCPUs (AMD EPYC), summing to 15 s.", "Together these used 18 vCPU-minutes."]}}